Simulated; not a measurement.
{"molecule": "MoH2F2", "what": "How difluorodihydridomolybdenum ionises, takes up an electron and breaks into ions, in the gas", "formula": "H2F2Mo", "about": "Each species is calculated as one molecule in vacuum, in its lowest form found. Molecules are chosen to fill series, and some have never been made.", "series": ["The ions of MH2F2, in the gas", "The ions of MoF2X2, in the gas", "The ions of MoH2X2, in the gas", "The ions of MoHₙF2, in the gas", "The ions of MoH₄₋ₙFₙ, in the gas", "The ions of MoH2Fₙ, in the gas", "Ions by the loss of H from MH2F2, in the gas", "Ions by the loss of X from MoF2X2, in the gas", "Ions by the loss of H from MoH2X2, in the gas", "Ions by the loss of H from MoH₄₋ₙFₙ, in the gas", "Ions by the loss of H from MoH2Fₙ, in the gas", "Ions by the loss of F from MH2F2, in the gas", "Ions by the loss of F from MoF2X2, in the gas", "Ions by the loss of X from MoH2X2, in the gas", "Ions by the loss of F from MoHₙF2, in the gas", "Ions by the loss of F from MoH₄₋ₙFₙ, in the gas", "Ions by the loss of F from MoH2Fₙ, in the gas"], "method": {"program": "PySCF 2.15.1, with density fitting. Our own code converges most of its orbitals, by direct minimisation, moves the atoms, and does some of its sums in a faster order.", "structures": "Relaxed in ωB97X-D3(BJ) and def2-TZVP (def2-SVP on C and H past 12 atoms), with core potentials beyond Kr, and with diffuse s and p functions for an anion. Differences of its forces gave the harmonic vibrations. Hirshfeld's charges and spins rest on spherical, spin-restricted Hartree–Fock atoms in their ground configurations, with fractional fillings.", "search": "A neutral's shapes, conformers and spins were searched with the learned potential OrbMol-v2, and then with DFT. Each ion was relaxed in its likely spins, first in def2-SVP, from the neutral's structure, from forms that the potential proposed and, with up to 8 atoms, from stretched and bent ones. It's the lowest form that any start reached, even if its bonds changed. Other isomers weren't searched for, and may lie lower.", "energies": "Differences of single points on those structures, with all electrons and scalar relativity (X2C), in x2c-TZVPPall with diffuse s, p and d functions (on H, x2c-TZVPall with a diffuse s). Each electronic state is the lowest found in ωB97X-D3(BJ), and the other methods start from it. Open shells are unrestricted, and so is a singlet where that was found to lower it. The main method is ωB97M-V, whose VV10 term is added after convergence, and B2GP-PLYP is a double hybrid. Each species has the spin that is lowest in ωB97M-V, unless all three other functionals put another lower. PBE0, and r²SCAN more so, tend to spread a hole or an extra electron too widely, which makes such ions too stable. An anion counts only if it holds its electron, in ωB97M-V and at its own structure, since the energy of one that doesn't depends on the basis.", "CCSD(T)": "On BHandHLYP's determinant of the same state, in x2c-QZVPPall with diffuse s to f functions (on H, x2c-TZVPPall with diffuse s and p). The empty orbitals are cut to the natural ones with fillings over about 10⁻⁴, and MP2 adds the rest. The valence is correlated, with the outer core of groups 1 to 12 and the filled d shell of groups 13 and 14. It isn't extrapolated to a complete basis.", "shared_terms": "Every method's value includes the same spin–orbit shift, from two-component X2C with Boettger's screening, in a split-valence basis, with 30% exact and 70% non-collinear Slater exchange, whose spin part is scaled where a transition metal's spin would otherwise change. In tests that scaling itself lowered a state by up to 0.14 eV (2% of an ionisation energy), and which states had it isn't recorded. The shift can also miss much of a degenerate level's lowering, which matters most in small radicals of heavy metals. Adiabatic values and thresholds are for 0 K, with the same unscaled zero-point energies. Vertical ones have none. An affinity is positive where the anion lies below the neutral."}, "checks_against_measurements": ["On 24 measured vertical ionisation energies of transition metals' compounds (d⁰ and d¹⁰ halides and oxides, metallocenes and two carbonyls), ωB97M-V is off by a mean of 0.22 eV (2.3%), which passes the limit of 5% that was set beforehand, as do its trends. It had no case like this one, so this counts as unchecked.", "On 23 measured adiabatic ionisation energies of transition metals' compounds (small oxides, carbonyls, Cp compounds and three monofluorides), ωB97M-V is off by a mean of 0.22 eV (2.9%), which passes the limit of 5% that was set beforehand, as do its trends. It had no case like this one, so this counts as unchecked.", "On 36 measured adiabatic electron affinities of transition metals' compounds (mostly oxides and carbonyls, with only two halides), ωB97M-V is off by a mean of 0.20 eV (9.8%), which passes the limit of 12% that was set beforehand, as do its trends. It had no case like this one, so this counts as unchecked.", "On 14 measured vertical detachment energies (two thirds of them of metal halides' closed-shell anions), ωB97M-V is off by a mean of 0.13 eV (2.7%), but that is too few to judge. It gave no value for 1 more. Its mean signed error is -2.0%, and its largest is 0.22 eV. Its differences between related molecules are 17% off, and 5 of the 5 that are clearly not zero have the right sign. The other methods' mean errors are PBE0-D3(BJ) 11.1% on 14, r²SCAN-D4 15.0% on 14, B2GP-PLYP-D3(BJ) 5.4% on 14, CCSD(T) 1.2% on 14.", "On 16 measured thresholds of dissociative ionisation (of halomethanes, three hydrides and three carbonyls), ωB97M-V is off by a mean of 0.25 eV (2.1%), which passes the limit of 3% that was set beforehand, as do its trends. It had no case like this one, so this counts as unchecked.", "Vertical affinities and the other thresholds have no check of their own."], "check_of_the_search": "120 of these molecules, of up to 25 atoms, were drawn at random and calculated again from other starts, with twice the search. Of 63 main-group ones, 59 kept their ionisation energies and adiabatic affinity within 0.05 eV (about 0.5% of an ionisation energy), and in 1 a value changed by over 0.2 eV or only one search found the ion. Of 57 with a transition metal, 54 kept their ionisation energies and adiabatic affinity within 0.05 eV (about 0.5% of an ionisation energy), and in none a value changed by over 0.2 eV or only one search found the ion.", "check_in_a_second_code": "Psi4 1.11 repeated ωB97M-V's single points for 56 small molecules drawn at random, from its own first guess and with no search for the electronic state. Of 99 adiabatic ionisation energies and affinities, 88 agree within 0.02 eV (about 0.2% of an ionisation energy, or 1% of an affinity), and 9 differ by over 0.1 eV. In 8 of those Psi4's total energies are the higher, as they would be if it stopped in a higher state. The median difference is 0.3 meV. ", "doubts": ["Some of these results are doubtful; see the notes after them."], "ionisation": {"vertical_ionisation_energy": {"eV": {"ωB97M-V": 9.52, "PBE0-D3(BJ)": 9.53, "r²SCAN-D4": 9.34, "B2GP-PLYP-D3(BJ)": 9.44, "CCSD(T)": 9.44}, "agreement": "They agree on its sign, and span 0.19 eV (2% of ωB97M-V's).", "of_which_eV": {"spin–orbit": 0.0}}, "adiabatic_ionisation_energy": {"the_ion_is": "rearranged", "eV": {"ωB97M-V": 8.88, "PBE0-D3(BJ)": 9.01, "r²SCAN-D4": 9.06, "B2GP-PLYP-D3(BJ)": 8.92, "CCSD(T)": 8.95}, "agreement": "They agree on its sign, and span 0.18 eV (2% of ωB97M-V's).", "of_which_eV": {"zero-point": 0.08, "spin–orbit": -0.01}}, "the_ion's_relaxation_from_the_neutral's_structure_in_ωB97M-V_eV": -0.71, "the_orbital_that_is_emptied_in_ωB97M-V": {"percent_on": {"Mo 4d": 79, "F 2p": 18}, "rms_radius_Å": 1.2, "without_that_electron_it_is_a": "doublet"}, "notes": ["MoH2F2⁺ has 1 new H–H contact at a bonding distance (0.89 Å).", "A spectrum is unlikely to show the adiabatic value, since that form is so unlike the neutral, and a barrier may lie between them.", "In the search's def2-SVP, the lowest form with the neutral's bonds is a doublet 0.1 eV higher, which may not be a minimum."]}, "attachment": {"vertical_electron_affinity": {"eV": {"ωB97M-V": 1.11, "PBE0-D3(BJ)": 0.93, "r²SCAN-D4": 0.8, "B2GP-PLYP-D3(BJ)": 0.98, "CCSD(T)": 1.09}, "agreement": "They agree on its sign, and span 0.31 eV (28% of ωB97M-V's).", "of_which_eV": {"spin–orbit": 0.01}}, "adiabatic_electron_affinity": {"eV": {"ωB97M-V": 1.41, "PBE0-D3(BJ)": 1.35, "r²SCAN-D4": 1.29, "B2GP-PLYP-D3(BJ)": 1.36, "CCSD(T)": 1.45}, "agreement": "They agree on its sign, and span 0.16 eV (11% of ωB97M-V's).", "of_which_eV": {"zero-point": 0.07, "spin–orbit": 0.0}}, "anion's_vertical_detachment_energy": {"eV": {"ωB97M-V": 2.22, "PBE0-D3(BJ)": 2.19, "r²SCAN-D4": 2.06, "B2GP-PLYP-D3(BJ)": 2.16, "CCSD(T)": 2.22}, "agreement": "They agree on its sign, and span 0.16 eV (7% of ωB97M-V's).", "of_which_eV": {"spin–orbit": 0.0}}, "the_ion's_relaxation_from_the_neutral's_structure_in_ωB97M-V_eV": -0.24, "the_extra_electron's_orbital_in_the_relaxed_anion_in_ωB97M-V": {"percent_on": {"Mo 4d": 77, "F 2p": 13, "H 1s": 5, "beyond the free atoms' filled and partly filled shells": 4}, "rms_radius_Å": 1.4, "without_that_electron_it_is_a": "triplet"}}, "breaking": {"a_threshold_is": "The least energy that an electron has to bring, for two parts at rest in their lowest forms. An ion can appear later than that, since no barrier or rate of breaking is calculated, and attachment happens only at the molecule's resonances, which aren't calculated either. A negative threshold means that the step gives out energy. To break a bond into neutrals or an ion pair, an electron usually has to excite the molecule first, which can take several eV more than the energy given. Only the breaks that are listed were calculated, and another, such as one within a ligand or the loss of H2 or HX, may need less.", "breaks": [{"parts": [{"species": "MoHF2", "name": "difluorohydridomolybdenum", "spins": {"MoHF2": "quartet", "MoHF2⁺": "triplet", "MoHF2⁻": "quintet"}, "in_ωB97M-V_eV": {"adiabatic ionisation energy": 9.03, "adiabatic electron affinity": 1.33}}, {"species": "H", "name": "hydrogen atom", "spins": {"H": "doublet", "H⁺": "singlet", "H⁻": "singlet"}, "in_ωB97M-V_eV": {"adiabatic ionisation energy": 13.45, "adiabatic electron affinity": 0.76}}], "thresholds": [{"bond dissociation energy at 0 K": "MoH2F2 → MoHF2 + H", "eV": {"ωB97M-V": 2.58, "PBE0-D3(BJ)": 2.49, "r²SCAN-D4": 2.65, "B2GP-PLYP-D3(BJ)": 2.52, "CCSD(T)": 2.56}, "agreement": "They agree on its sign, and span 0.16 eV (6% of ωB97M-V's).", "of_which_eV": {"zero-point": -0.2, "spin–orbit": 0.0}}, {"dissociative ionisation": "e⁻ + MoH2F2 → MoHF2⁺ + H + 2 e⁻", "eV": {"ωB97M-V": 11.61, "PBE0-D3(BJ)": 11.54, "r²SCAN-D4": 11.55, "B2GP-PLYP-D3(BJ)": 11.5, "CCSD(T)": 11.56}, "agreement": "They agree on its sign, and span 0.11 eV (1% of ωB97M-V's).", "of_which_eV": {"zero-point": -0.17, "spin–orbit": -0.01}, "dissociation_energy_of_MoH2F2⁺_into_these_in_ωB97M-V_eV": 2.73}, {"dissociative ionisation": "e⁻ + MoH2F2 → MoHF2 + H⁺ + 2 e⁻", "eV": {"ωB97M-V": 16.03, "PBE0-D3(BJ)": 16.13, "r²SCAN-D4": 16.25, "B2GP-PLYP-D3(BJ)": 16.09, "CCSD(T)": 16.16}, "agreement": "They agree on its sign, and span 0.22 eV (1% of ωB97M-V's).", "of_which_eV": {"zero-point": -0.2, "spin–orbit": 0.0}, "dissociation_energy_of_MoH2F2⁺_into_these_in_ωB97M-V_eV": 7.15}, {"dissociative attachment": "e⁻ + MoH2F2 → MoHF2⁻ + H", "eV": {"ωB97M-V": 1.25, "PBE0-D3(BJ)": 1.17, "r²SCAN-D4": 1.35, "B2GP-PLYP-D3(BJ)": 1.19, "CCSD(T)": 1.16}, "agreement": "They agree on its sign, and span 0.19 eV (15% of ωB97M-V's).", "of_which_eV": {"zero-point": -0.26, "spin–orbit": 0.0}, "dissociation_energy_of_MoH2F2⁻_into_these_in_ωB97M-V_eV": 2.67}, {"dissociative attachment": "e⁻ + MoH2F2 → MoHF2 + H⁻", "eV": {"ωB97M-V": 1.82, "PBE0-D3(BJ)": 1.91, "r²SCAN-D4": 1.97, "B2GP-PLYP-D3(BJ)": 2.01, "CCSD(T)": 1.84}, "agreement": "They agree on its sign, and span 0.19 eV (10% of ωB97M-V's).", "of_which_eV": {"zero-point": -0.2, "spin–orbit": 0.0}, "dissociation_energy_of_MoH2F2⁻_into_these_in_ωB97M-V_eV": 3.23}, {"ion pair": "e⁻ + MoH2F2 → MoHF2⁺ + H⁻ + e⁻", "eV": {"ωB97M-V": 10.85, "PBE0-D3(BJ)": 10.95, "r²SCAN-D4": 10.87, "B2GP-PLYP-D3(BJ)": 10.99, "CCSD(T)": 10.84}, "agreement": "They agree on its sign, and span 0.15 eV (1% of ωB97M-V's).", "of_which_eV": {"zero-point": -0.17, "spin–orbit": -0.01}}]}, {"parts": [{"species": "MoH2F", "name": "fluorodihydridomolybdenum", "spins": {"MoH2F": "quartet", "MoH2F⁺": "quintet", "MoH2F⁻": "quintet"}, "in_ωB97M-V_eV": {"adiabatic ionisation energy, to MoH2F⁺ (rearranged)": 8.13, "adiabatic electron affinity": 1.41}, "notes": ["MoH2F⁺ has 1 new H–H contact at a bonding distance (0.77 Å).", "In the search's def2-SVP, the lowest form with the neutral's bonds is a triplet 0.6 eV higher, which may not be a minimum."]}, {"species": "F", "name": "fluorine atom", "spins": {"F": "doublet", "F⁺": "triplet", "F⁻": "singlet"}, "in_ωB97M-V_eV": {"adiabatic ionisation energy": 17.43, "adiabatic electron affinity": 3.34}}], "thresholds": [{"bond dissociation energy at 0 K": "MoH2F2 → MoH2F + F", "eV": {"ωB97M-V": 5.37, "PBE0-D3(BJ)": 5.25, "r²SCAN-D4": 5.45, "B2GP-PLYP-D3(BJ)": 5.38, "CCSD(T)": 5.37}, "agreement": "They agree on its sign, and span 0.20 eV (4% of ωB97M-V's).", "of_which_eV": {"zero-point": -0.09, "spin–orbit": 0.0}}, {"dissociative ionisation": "e⁻ + MoH2F2 → MoH2F⁺ (rearranged) + F + 2 e⁻", "eV": {"ωB97M-V": 13.5, "PBE0-D3(BJ)": 13.44, "r²SCAN-D4": 13.88, "B2GP-PLYP-D3(BJ)": 13.46, "CCSD(T)": 13.52}, "agreement": "They agree on its sign, and span 0.44 eV (3% of ωB97M-V's).", "of_which_eV": {"zero-point": -0.02, "spin–orbit": -0.01}, "dissociation_energy_of_MoH2F2⁺_into_these_in_ωB97M-V_eV": 4.62}, {"dissociative ionisation": "e⁻ + MoH2F2 → MoH2F + F⁺ + 2 e⁻", "eV": {"ωB97M-V": 22.79, "PBE0-D3(BJ)": 22.68, "r²SCAN-D4": 22.97, "B2GP-PLYP-D3(BJ)": 22.75, "CCSD(T)": 22.69}, "agreement": "They agree on its sign, and span 0.29 eV (1% of ωB97M-V's).", "of_which_eV": {"zero-point": -0.09, "spin–orbit": 0.0}, "dissociation_energy_of_MoH2F2⁺_into_these_in_ωB97M-V_eV": 13.92}, {"dissociative attachment": "e⁻ + MoH2F2 → MoH2F⁻ + F", "eV": {"ωB97M-V": 3.95, "PBE0-D3(BJ)": 3.84, "r²SCAN-D4": 4.08, "B2GP-PLYP-D3(BJ)": 3.99, "CCSD(T)": 3.86}, "agreement": "They agree on its sign, and span 0.24 eV (6% of ωB97M-V's).", "of_which_eV": {"zero-point": -0.16, "spin–orbit": 0.0}, "dissociation_energy_of_MoH2F2⁻_into_these_in_ωB97M-V_eV": 5.36}, {"dissociative attachment": "e⁻ + MoH2F2 → MoH2F + F⁻", "eV": {"ωB97M-V": 2.03, "PBE0-D3(BJ)": 2.03, "r²SCAN-D4": 2.16, "B2GP-PLYP-D3(BJ)": 2.02, "CCSD(T)": 2.03}, "agreement": "They agree on its sign, and span 0.14 eV (7% of ωB97M-V's).", "of_which_eV": {"zero-point": -0.09, "spin–orbit": 0.0}, "dissociation_energy_of_MoH2F2⁻_into_these_in_ωB97M-V_eV": 3.44}, {"ion pair": "e⁻ + MoH2F2 → MoH2F⁺ (rearranged) + F⁻ + e⁻", "eV": {"ωB97M-V": 10.16, "PBE0-D3(BJ)": 10.22, "r²SCAN-D4": 10.59, "B2GP-PLYP-D3(BJ)": 10.11, "CCSD(T)": 10.18}, "agreement": "They agree on its sign, and span 0.48 eV (5% of ωB97M-V's).", "of_which_eV": {"zero-point": -0.02, "spin–orbit": -0.01}}]}], "notes": ["In ωB97M-V the lowest dissociative ionisation here is e⁻ + MoH2F2 → MoHF2⁺ + H + 2 e⁻, at 11.61 eV. It's the lowest in the other methods too.", "In ωB97M-V the lowest dissociative attachment here is e⁻ + MoH2F2 → MoHF2⁻ + H, at 1.25 eV. It's the lowest in the other methods too."]}, "structures": [{"species": "MoH2F2", "spin": "triplet", "⟨S²⟩_in_ωB97M-V": 2.01, "spins_relaxed": ["singlet", "triplet"], "electronic_energies_of_other_low_spins_over_this_one_eV": {"singlet": {"ωB97M-V": 0.12, "PBE0-D3(BJ)": 0.21, "r²SCAN-D4": 0.22, "B2GP-PLYP-D3(BJ)": 0.18, "note": "This is a mixture of spins (⟨S²⟩ is 0.56 in ωB97M-V), so the pure singlet's gap may differ much."}}, "starts_relaxed": {"by the learned potential": 34, "by DFT": 10}, "in_ωB97X-D3(BJ)": {"parts": [{"part": "Mo", "count": 1, "Hirshfeld_charge_e": 0.74, "Hirshfeld_spin": 1.8}, {"part": "H", "count": 2, "distances_Å": {"Mo–H": 1.676}, "Hirshfeld_charge_e": -0.11, "Hirshfeld_spin": 0.02}, {"part": "F", "count": 2, "distances_Å": {"Mo–F": 1.844}, "Hirshfeld_charge_e": -0.25, "Hirshfeld_spin": 0.08}], "angles_degrees": {"F–Mo–F": [122], "F–Mo–H": [110], "H–Mo–H": [91]}, "zero_point_energy_eV": 0.457, "harmonic_wavenumbers_cm⁻¹": "174 233 422 509 599 703 704 1987 2044", "atoms_Å": "Mo 0.000 0.000 0.000; H 1.036 -1.271 -0.344; H 1.300 1.052 0.111; F -0.760 -0.241 1.663; F -1.015 0.407 -1.485"}}, {"species": "MoH2F2⁺", "spin": "doublet", "⟨S²⟩_in_ωB97M-V": 0.75, "spins_relaxed": ["doublet", "quartet"], "electronic_energies_of_other_low_spins_over_this_one_eV": {"quartet": {"ωB97M-V": 0.19, "PBE0-D3(BJ)": 0.07, "r²SCAN-D4": 0.13, "B2GP-PLYP-D3(BJ)": 0.13}}, "starts_relaxed": {"by the learned potential": 44, "by DFT": 18}, "in_ωB97X-D3(BJ)": {"parts": [{"part": "Mo", "count": 1, "Hirshfeld_charge_e": 1.07, "Hirshfeld_spin": 0.98}, {"part": "H", "count": 2, "distances_Å": {"Mo–H": 1.795}, "Hirshfeld_charge_e": 0.08, "Hirshfeld_spin": 0.01}, {"part": "F", "count": 2, "distances_Å": {"Mo–F": 1.767}, "Hirshfeld_charge_e": -0.11, "Hirshfeld_spin": 0.0}], "angles_degrees": {"F–Mo–F": [146], "F–Mo–H": [106, 107], "H–Mo–H": [29]}, "zero_point_energy_eV": 0.536, "harmonic_wavenumbers_cm⁻¹": "166 168 333 800 823 919 1036 1788 2620", "atoms_Å": "Mo 0.000 0.000 0.000; H 1.782 -0.179 -0.124; H 1.657 0.693 0.008; F -0.424 -0.324 1.685; F -0.602 0.161 -1.653"}}, {"species": "MoH2F2⁻", "spin": "quartet", "⟨S²⟩_in_ωB97M-V": 3.77, "spins_relaxed": ["doublet", "quartet"], "electronic_energies_of_other_low_spins_over_this_one_eV": {"doublet": {"ωB97M-V": 0.06, "PBE0-D3(BJ)": 0.24, "r²SCAN-D4": 0.32, "B2GP-PLYP-D3(BJ)": 0.17}}, "starts_relaxed": {"by the learned potential": 44, "by DFT": 20}, "in_ωB97X-D3(BJ)": {"parts": [{"part": "Mo", "count": 1, "Hirshfeld_charge_e": 0.28, "Hirshfeld_spin": 2.72}, {"part": "H", "count": 2, "distances_Å": {"Mo–H": 1.729}, "Hirshfeld_charge_e": -0.22, "Hirshfeld_spin": 0.04}, {"part": "F", "count": 2, "distances_Å": {"Mo–F": 1.992}, "Hirshfeld_charge_e": -0.42, "Hirshfeld_spin": 0.1}], "angles_degrees": {"F–Mo–F": [134], "F–Mo–H": [91, 122], "H–Mo–H": [93]}, "zero_point_energy_eV": 0.387, "harmonic_wavenumbers_cm⁻¹": "106 232 357 452 461 542 579 1725 1788", "atoms_Å": "Mo 0.000 0.000 0.000; H 1.106 -1.329 -0.010; H 1.264 1.165 -0.187; F -0.673 -0.550 1.792; F -0.884 0.658 -1.660"}}], "notes_on_the_results": {"doubts": ["The singlet of MoH2F2 lies too close to its triplet to be sure of its spin.", "The doublet of MoH2F2⁻ lies too close to its quartet to be sure of its spin."]}, "run_times": ["search over shapes, conformers and spins, with the learned potential OrbMol-v2, 3 runs (4 to 5 atoms): 13 to 14 s each on 4 vCPUs (AMD EPYC).", "ωB97X-D3(BJ) relaxations of a neutral species, with its vibrations, and its single points in four functionals and with spin–orbit coupling, and its ions at that structure, its Hartree–Fock orbitals and its dipole in small fields, in PySCF, 5 runs (1 to 5 atoms): 6 to 553 s each on 4 vCPUs (AMD EPYC).", "CCSD(T) in a quadruple-zeta basis, in PySCF, 15 runs (4 to 5 atoms): 69 to 450 s each on 8 vCPUs (AMD EPYC, Intel Xeon).", "search over the ions' shapes, conformers and spins, with the learned potential OrbMol-v2, 3 runs (4 to 5 atoms): 25 to 30 s each on 4 vCPUs (AMD EPYC, Intel Xeon).", "ωB97X-D3(BJ) relaxations of a cation, with its vibrations, and its single points in four functionals and with spin–orbit coupling, in PySCF, 5 runs (1 to 5 atoms): 4 to 496 s each on 4 vCPUs (AMD EPYC, Intel Xeon).", "ωB97X-D3(BJ) relaxations of an anion, with its vibrations, and its single points in four functionals and with spin–orbit coupling, in PySCF, 5 runs (1 to 5 atoms): 4 to 650 s each on 4 vCPUs (AMD EPYC).", "CCSD(T) in a quadruple-zeta basis, in PySCF, 6 runs (1 atoms): 4 to 8 s each on 4 vCPUs (AMD EPYC)."]}